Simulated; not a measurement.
{"formula": "HoOs2Si2", "space_group": "I4/mmm", "property": "relaxed structure and formation energy", "method": {"name": "r²SCAN", "program": "our DFT code", "known_error": "On compounds of trivalent lanthanides with 4f in the core in our tests, it missed measured volumes by 1.5% and five formation enthalpies by 0.1 eV per atom on average. Its competing phases and elements may have used one too. Put on one zero, their energies agreed within 0.13 meV per atom in nine of ten, but about one magnetic run in fifty ended in another state."}, "notes": ["A learned potential took the relaxation's first steps, and DFT finished it. No distortion of lower symmetry was looked for, except any that an order of spins or orbitals brings, so the crystal may be unstable against one.", "The values with spin–orbit coupling rest on a further run, with no atom moved. All the others leave it out. The coupling's change in the states at the Fermi level is from a coarse mesh of k-points, which in our tests left it up to 0.06 per eV per atom off.", "The hull is built from a list of measured and predicted phases of these elements, in the same method. Most of those were relaxed by a learned potential and then loosely by DFT, which in a few left the potential's cell as it was.", "The states at the Fermi level are averaged over about 0.1 eV.", "Our list of phases has no other structure of this formula, so none was compared.", "Ho is calculated as trivalent, with its 4f electrons held in the core, so their moment and levels are left out. Its PAW file is pslibrary's, regenerated with an added f projector that was set by agreement with VASP.", "Its values with spin–orbit coupling are our DFT code's without it, plus the changes that VASP finds in r²SCAN, since our DFT code can't add it with our PAW files that hold 4f electrons in the core."], "structure": {"cell": {"a": 4.154, "c": 9.572}, "sites": [["Ho", "2a", 0, 0, 0], ["Os", "4d", 0, 0.5, 0.25], ["Si", "4e", 0, 0, 0.3714]], "relaxed_in": "r²SCAN", "before_relaxation": {"source": "a measured one from the Crystallography Open Database", "space_group": "I4/mmm", "cell": {"a": 4.125, "c": 9.668}, "sites": [["Ho", "2a", 0, 0, 0], ["Os", "4d", 0, 0.5, 0.25], ["Si", "4e", 0, 0, 0.381]]}}, "values": {"formation_energy_eV_per_atom": -0.788, "energy_above_hull_meV_per_atom": 0, "band_gap_eV": 0.0, "states_at_fermi_level_per_eV_per_atom": 0.51, "unenhanced_sommerfeld_coefficient_mJ_per_K2_per_mol_of_atoms": 1.2, "density_g_per_cm3": 12.1, "volume_Å3_per_atom": 16.52, "magnetic_order_without_4f_moments": "none", "formation_energy_with_spin_orbit_eV_per_atom": -0.788, "band_gap_with_spin_orbit_eV": 0.0, "states_at_fermi_level_with_spin_orbit_per_eV_per_atom": 0.52, "dimensions_of_bonding": 3, "is_polar": false, "nearest_neighbours_Å": {"Os–Si": 2.38, "Ho–Os": 3.17}, "neighbours": {"Ho": "8 Os at 3.17 Å and 8 Si at 3.18 Å [2 more Si at 3.56 Å]", "Os": "4 Si at 2.38 Å, 4 Os at 2.94 Å and 4 Ho at 3.17 Å", "Si": "4 Os at 2.38 Å, 1 Si at 2.46 Å and 4 Ho at 3.18 Å [1 more Ho at 3.56 Å]"}, "lowest_mixture_of_other_formulas": [{"formula": "Ho2Os3Si5", "space_group": "P4/mnc", "share_of_atoms": 0.667, "formation_energy_eV_per_atom": -0.784, "structure_is_by_analogy": true}, {"formula": "HoOsSi", "space_group": "Pnma", "share_of_atoms": 0.2, "formation_energy_eV_per_atom": -0.772, "structure_is_by_analogy": true}, {"formula": "Os", "share_of_atoms": 0.133}], "energy_above_that_mixture_meV_per_atom": -111}, "measured": ["Measured at an unlisted temperature: a = 4.125 Å and c = 9.668 Å (Hiebl et al., Solid State Communications 48, 211, 1983; COD 1538240). The relaxed volume is 0.4% larger. In the measured cell, the relaxed fractional coordinates put every atom within 0.10 Å of its measured place.", "The measured magnetic order is antiferromagnetic, incommensurate, k = (0.3, 0, 0) and (0.22, 0, 0), at 1.5 K, by neutron diffraction (Kolenda et al., Journal of Alloys and Compounds, 2000). The calculation holds the 4f electrons of Ho in the core, and so leaves out their moments.", "The measured Néel temperature is 15.8 K, by neutron diffraction (Kolenda et al., Journal of Alloys and Compounds, 2000). The calculation holds the 4f electrons of Ho in the core, and so leaves out their moments.", "A real order can be non-collinear, or repeat over a longer distance than any of the few arrangements that are calculated.", "Measured: volume 16.45 Å³/atom (diffraction)."], "notes_on_the_results": {"notes": ["The formation energy is relative to hcp Ho (with weak ferromagnetic 5d moments in r²SCAN; another order or stacking of that metal may lie slightly lower), hcp Os and diamond Si.", "The relaxed crystal is itself among the listed phases, one from the Materials Project, and the Materials Project or the COD lists a sample in its space group.", "Formation energies here have false steps from one lanthanide to the next. The energy above the hull mostly cancels these steps. These calculations overstate the lanthanides' contraction. In our r²SCAN tests against measured cells, insulators' volumes were typically 2% too large with Pr or Nd and 1 to 2% too small with Dy to Tm, against 0.5% too large with Y, La or Lu.", "No lower state came from starting with parallel or opposed spins."]}, "run_times": {"relaxation_and_ground_state": ["Our DFT code, r²SCAN single point, 13 runs: from 4 s (5 atoms, 392 k-points, light settings) to 17 s (10 atoms, 216 k-points, spin-polarised, light settings) on 4 vCPUs (AMD EPYC), summing to 1.8 min.", "Our DFT code, r²SCAN relaxation (5 atoms, 512 k-points, 5 steps): 11 s on 4 vCPUs (AMD EPYC).", "Our DFT code, r²SCAN single point with band energies (5 atoms, 512 k-points, bands at 284 k-points): 12 s on 4 vCPUs (AMD EPYC)."]}}